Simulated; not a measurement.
{"series": "Capture at the levels of Tc_Ti in tetragonal SrTiO₃", "what_changes": "the charge", "about": "These values are gathered from the members' own records, and the series may have further members that aren't given here. A pair of members is compared in the methods that have both. The methods disagree on it if two put it in opposite orders, each by more than any stated margin, and it's otherwise too close to tell if one is within that margin. Signs are counted likewise. A percentage is null where the mean size is within the margin. Agreement between methods doesn't show that they're right.", "quantities": [{"quantity": "the level above the valence band, in eV", "methods_and_checks": ["DFT, in supercells of 120 to 224 sites, with the screened hybrid HSE06, r²SCAN with 1/ε∞ of exact exchange (DD-r²SCAN), the middle-range hybrid HISS and plain r²SCAN. Each has its own band edges and its own curves, along the line between the two charges' minima. A small v is a vacancy. HSE06's levels passed their lab check, missing 55 measured ones, mostly in Si, Ge and GaN, by 0.13 eV on average (10% of the gap), while HISS's and r²SCAN's failed it. HSE06's differences within a host missed by 0.14 eV, nearly their own mean size, its only three in oxides were about 0.4 eV too shallow, and no gate oxide or silicon nitride was checked."], "members": [{"member": "(+3/+2)", "note": "Its own record has further notes.", "HSE06": 1.17, "DD-r²SCAN": 1.3, "HISS": 1.2, "r²SCAN": 0.87}, {"member": "(+2/+1)", "note": "Its own record has further notes.", "HSE06": 1.45, "DD-r²SCAN": 1.54, "HISS": 1.56, "r²SCAN": 1.03}, {"member": "(+1/0)", "note": "Its own record has further notes.", "HSE06": 1.64, "DD-r²SCAN": 1.72, "HISS": 1.82, "r²SCAN": 1.16}, {"member": "(0/-1)", "note": "Its own record has further notes. It's outside the gap in r²SCAN.", "HSE06": 3.27, "DD-r²SCAN": 3.56, "HISS": 3.81, "r²SCAN": 2.39}], "agreement": {"margin": 0.03, "all methods": {"on_each_member's_sign": {"agree": 4, "disagree": 0}, "on_each_pair's_order": {"agree": 6, "disagree": 0}}, "DD-r²SCAN against HSE06": {"on_each_member's_sign": {"agree": 4, "disagree": 0}, "on_each_pair's_order": {"agree": 6, "disagree": 0}, "mean_difference": 0.148, "mean_absolute_difference_as_percent_of_the_mean_size": 7.8, "mean_absolute_difference_in_changes_between_members_as_percent_of_their_mean_size": 10.3}, "HISS against HSE06": {"on_each_member's_sign": {"agree": 4, "disagree": 0}, "on_each_pair's_order": {"agree": 6, "disagree": 0}, "mean_difference": 0.215, "mean_absolute_difference_as_percent_of_the_mean_size": 11.4, "mean_absolute_difference_in_changes_between_members_as_percent_of_their_mean_size": 24.7}, "r²SCAN against HSE06": {"on_each_member's_sign": {"agree": 4, "disagree": 0}, "on_each_pair's_order": {"agree": 6, "disagree": 0}, "mean_absolute_difference_as_percent_of_the_mean_size": 27.6, "mean_absolute_difference_in_changes_between_members_as_percent_of_their_mean_size": 27.7}}}, {"quantity": "the mean of the two charges' relaxation energies, in eV", "methods_and_checks": ["DFT, in supercells of 120 to 224 sites, with the screened hybrid HSE06, r²SCAN with 1/ε∞ of exact exchange (DD-r²SCAN), the middle-range hybrid HISS and plain r²SCAN. Each has its own band edges and its own curves, along the line between the two charges' minima. A small v is a vacancy. These missed their lab check: 20 in HSE06, mostly in GaN, were too large by 0.17 eV on average (53% of their mean), as an offset and not a factor, though changes within a host were good to 28%."], "members": [{"member": "(+3/+2)", "note": "Its own record has further notes.", "HSE06": 0.9, "DD-r²SCAN": 0.88, "HISS": 0.99, "r²SCAN": 0.74}, {"member": "(+2/+1)", "note": "Its own record has further notes.", "HSE06": 0.92, "DD-r²SCAN": 0.92, "HISS": 1.03, "r²SCAN": 0.76}, {"member": "(+1/0)", "note": "Its own record has further notes.", "HSE06": 0.95, "DD-r²SCAN": 0.96, "HISS": 1.07, "r²SCAN": 0.78}, {"member": "(0/-1)", "note": "Its own record has further notes. HSE06's, DD-r²SCAN's and HISS's rest on an extended curve.", "HSE06": 0.64, "DD-r²SCAN": 0.58, "HISS": 0.83, "r²SCAN": 0.38}], "agreement": {"margin": 0.03, "all methods": {"on_each_member's_sign": {"agree": 4, "disagree": 0}, "on_each_pair's_order": {"agree": 4, "disagree": 0}}, "DD-r²SCAN against HSE06": {"on_each_member's_sign": {"agree": 4, "disagree": 0}, "on_each_pair's_order": {"agree": 4, "disagree": 0}, "mean_difference": -0.0175, "mean_absolute_difference_as_percent_of_the_mean_size": 2.6, "mean_absolute_difference_in_changes_between_members_as_percent_of_their_mean_size": 24.2}, "HISS against HSE06": {"on_each_member's_sign": {"agree": 4, "disagree": 0}, "on_each_pair's_order": {"agree": 4, "disagree": 0}, "mean_difference": 0.128, "mean_absolute_difference_as_percent_of_the_mean_size": 15.0, "mean_absolute_difference_in_changes_between_members_as_percent_of_their_mean_size": 32.6}, "r²SCAN against HSE06": {"on_each_member's_sign": {"agree": 4, "disagree": 0}, "on_each_pair's_order": {"agree": 4, "disagree": 0}, "mean_difference": -0.188, "mean_absolute_difference_as_percent_of_the_mean_size": 22.0, "mean_absolute_difference_in_changes_between_members_as_percent_of_their_mean_size": 32.6}}}, {"quantity": "the classical barrier to capturing an electron, in eV, where the level is in the gap and the curves give one under 2.5", "methods_and_checks": ["DFT, in supercells of 120 to 224 sites, with the screened hybrid HSE06, r²SCAN with 1/ε∞ of exact exchange (DD-r²SCAN), the middle-range hybrid HISS and plain r²SCAN. Each has its own band edges and its own curves, along the line between the two charges' minima. A small v is a vacancy. These missed their lab check: half of 16 in HSE06 were 0.12 to 2.3 eV where the measured activation energy is under 0.09, so a high one doesn't show that the real capture is slow."], "members": [{"member": "(+3/+2)", "note": "Its own record has further notes. HSE06's, DD-r²SCAN's, HISS's and r²SCAN's rest on an extended curve."}, {"member": "(+2/+1)", "note": "Its own record has further notes. HSE06's, DD-r²SCAN's, HISS's and r²SCAN's rest on an extended curve.", "r²SCAN": 0.08}, {"member": "(+1/0)", "note": "Its own record has further notes.", "r²SCAN": 0.04}, {"member": "(0/-1)", "note": "Its own record has further notes. DD-r²SCAN's rests on an extended curve.", "DD-r²SCAN": 0.06}]}, {"quantity": "the classical barrier to capturing a hole, in eV, where the level is in the gap and the curves give one under 2.5", "methods_and_checks": ["DFT, in supercells of 120 to 224 sites, with the screened hybrid HSE06, r²SCAN with 1/ε∞ of exact exchange (DD-r²SCAN), the middle-range hybrid HISS and plain r²SCAN. Each has its own band edges and its own curves, along the line between the two charges' minima. A small v is a vacancy. These missed their lab check: half of 16 in HSE06 were 0.12 to 2.3 eV where the measured activation energy is under 0.09, so a high one doesn't show that the real capture is slow."], "members": [{"member": "(+3/+2)", "note": "Its own record has further notes.", "HSE06": 0.02, "DD-r²SCAN": 0.05, "HISS": 0.01, "r²SCAN": 0.01}, {"member": "(+2/+1)", "note": "Its own record has further notes. HSE06's, DD-r²SCAN's, HISS's and r²SCAN's rest on an extended curve.", "HSE06": 0.09, "HISS": 0.08, "r²SCAN": 0.02}, {"member": "(+1/0)", "note": "Its own record has further notes. HSE06's, DD-r²SCAN's, HISS's and r²SCAN's rest on an extended curve.", "r²SCAN": 0.04}, {"member": "(0/-1)", "note": "Its own record has further notes. HSE06's is over 2.5."}]}]}